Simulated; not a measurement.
{"reaction": "[YI3]2 → 2 YI3", "what": "Splitting the dimer of yttrium triiodide, in the gas", "about": "Each species is calculated as one uncharged molecule in vacuum, in its lowest form found, whatever its form in a real solid, liquid or vapour. Molecules are chosen to fill series, and some have never been made.", "series": ["Splitting the dimer of MI3, in the gas", "Splitting the dimer of YZ3, in the gas"], "method": {"program": "The DFT code, in Gaussian basis sets, with all electrons and scalar relativity (X2C).", "structures": "Shapes, conformers and spins were searched with the learned potential OrbMol-v2. The lowest few of each spin were then relaxed in PBE0-D3(BJ), which also gave the harmonic vibrations. That used x2c-TZVPPall on C and H, and the energies' basis on other atoms.", "energies": "Single points on those structures, each with a search for lower electronic states, in x2c-TZVPPall (quadruple zeta from K on) with added diffuse functions, and with no counterpoise correction. Open shells are unrestricted, and so is a singlet where that lowers it. Each species has the spin that is lowest in ωB97M-V, which is the main method. ωB97M(2) is a double hybrid.", "CCSD(T)": "On restricted Hartree–Fock orbitals, in x2c-TZVPPall, plus MP2's change on going to x2c-QZVPPall with added diffuse functions. Hf to Hg instead have cc-pwCVTZ-PP and cc-pwCVQZ-PP, with core potentials. The valence is correlated, with any shells just under it, and the rest is frozen. It isn't extrapolated to a complete basis.", "thermal_terms": "An ideal gas at 1 bar, of rigid rotors with PBE0-D3(BJ)'s unscaled harmonic vibrations. The entropy of modes under about 100 cm⁻¹ is damped by Grimme's formula. Only one conformer counts, so entropies and free energies of floppy molecules are rough. All the methods share these terms, and the spin–orbit shift.", "charges_and_bond_orders": "Intrinsic charges and spin populations come from the DFT code's own form of intrinsic atomic orbitals, and bond orders are Wiberg–Mayer indices in similar orbitals.", "spin_orbit_coupling": "Its shift is that of self-consistent two-component PBE0, in a triple-zeta basis with spin–orbit core potentials on heavy atoms. A light degenerate radical has its first-order lowering instead, and a free F, Cl or Br atom has its hydride's shift plus that lowering (an atom's from the DFT code's built-in PBE atom)."}, "check_against_measurements": "This reaction counts as unchecked, as the check had too few cases like it. On 20 measured enthalpies of splitting dimers (halides of Li, Na, K, Al, Ga, In, Sn and Fe, and Al2Me6), ωB97M-V is off by a mean of 5 kJ/mol (3.1%), and passes the marks that were set beforehand.", "check_of_the_search": "Of 139 random reactions that were searched again, with 2.5 times the effort and other random starts, 0 of 263 species and 2 of 32 saddles came out over 4 kJ/mol lower. The largest fall in a barrier was 41 kJ/mol (13%). The reaction enthalpies moved by a mean of 0.1 kJ/mol (0.04%). That leaves out 1 whose repeat hadn't ended.", "products_less_reactants": {"enthalpy_at_298_K_kJ_per_mol": {"ωB97M-V": 201.5, "PBE0-D3(BJ)": 200.7, "r²SCAN-D4": 186.2, "ωB97M(2)": 205.3, "CCSD(T)": 206.9}, "agreement": "The 5 values agree on its sign. They span 21 kJ/mol, or 10% of ωB97M-V's.", "its_parts_kJ_per_mol": {"ωB97M-V electronic energy": 206.5, "spin–orbit shift": 0.0, "PBE0-D3(BJ) zero-point energy": -2.1, "heating to 298 K": -2.9}, "PBE0-D3(BJ)_entropy_at_298_K_J_per_mol_K": 180, "ωB97M-V_Gibbs_energy_at_1_bar_kJ_per_mol": {"298 K": 148, "500 K": 108, "700 K": 68}, "D3(BJ)_dispersion's_part_of_PBE0's_value_kJ_per_mol": 33.6}, "ceilings_on_the_rate": {"method": "A rough ceiling, as no path was searched: the equilibrium constant, times the rate at which the two products would rejoin if every collision of hard spheres 5 Å across did so, and at most kT/h. A barrier to rejoining, a change of spin or the need to line up makes the real rate lower, perhaps by powers of ten. It's the forward rate alone, in the high-pressure limit, so a small molecule at a reactor's pressure can be far slower, and a surface far faster. The rates aren't checked against measurements, and an error of 10 kJ/mol changes one 8-fold at 300 °C. The methods share their entropies, whose error can be tenfold too, and isn't in the spread.", "200 °C": {"log10_of_the_rate_per_s": {"ωB97M-V": -3.4, "PBE0-D3(BJ)": -3.3, "r²SCAN-D4": -1.7, "ωB97M(2)": -3.8, "CCSD(T)": -4.0}, "spread_across_methods_in_powers_of_ten": 2.3, "in_ωB97M-V": {"set_by": "the products' parting", "ΔH_kJ_per_mol": 199, "log10_of_the_prefactor_of_exp(−ΔH/RT)_per_s": 18.5}}, "300 °C": {"log10_of_the_rate_per_s": {"ωB97M-V": 0.5, "PBE0-D3(BJ)": 0.6, "r²SCAN-D4": 1.9, "ωB97M(2)": 0.2, "CCSD(T)": 0.0}, "spread_across_methods_in_powers_of_ten": 1.9, "in_ωB97M-V": {"set_by": "the products' parting", "ΔH_kJ_per_mol": 197, "log10_of_the_prefactor_of_exp(−ΔH/RT)_per_s": 18.5}}, "400 °C": {"log10_of_the_rate_per_s": {"ωB97M-V": 3.3, "PBE0-D3(BJ)": 3.4, "r²SCAN-D4": 4.5, "ωB97M(2)": 3.0, "CCSD(T)": 2.9}, "spread_across_methods_in_powers_of_ten": 1.6, "in_ωB97M-V": {"set_by": "the products' parting", "ΔH_kJ_per_mol": 195, "log10_of_the_prefactor_of_exp(−ΔH/RT)_per_s": 18.5}}}, "species": [{"species": "[YI3]2", "name": "yttrium triiodide dimer", "formula": "I6Y2", "spin": "singlet", "starts_relaxed": {"by the learned potential": 56, "by DFT, until clearly higher": 7}, "in_PBE0-D3(BJ)": {"bonds_to_the_centre": [{"ligand": "I", "count": 3, "distances_Å": {"Y–I": 2.8}, "bond_order": 1.08, "relaxed_force_constant_N_per_m": 132, "ligand's_intrinsic_charge_e": -0.32}, {"ligand": "I", "count": 2, "binds": "bridging", "distances_Å": {"Y–I": [2.931, 3.11]}, "sum_of_those_bonds'_orders": 1.22, "ligand's_intrinsic_charge_e": -0.24}, {"ligand": "I", "count": 1, "binds": "bridging", "distances_Å": {"Y–I": [2.862, 3.308]}, "sum_of_those_bonds'_orders": 1.18, "ligand's_intrinsic_charge_e": -0.25}], "angles_degrees": {"I–Y–I": [80, 84, 86, 93, 105, 133, 134, 170]}, "distance_between_the_centres_Å": 3.725, "bond_order_between_the_centres": 0.06, "centre's_charge_e": {"intrinsic": 0.84, "Bader": 1.95}, "dipole_moment_D": 3.35, "highest_filled_level_eV": -7.27, "orbital_gap_eV": 4.08, "zero_point_energy_kJ_per_mol": 10.8, "entropy_at_298_K_J_per_mol_K": 599, "strongest_harmonic_infrared_bands_[cm⁻¹,km/mol]": [[105, 10], [182, 33], [207, 106], [228, 86], [253, 60]], "atoms_Å": "Y 0.000 0.000 0.000; I 1.233 -1.990 1.536; I -1.059 1.824 1.854; I 2.344 0.136 -2.040; Y -0.046 -0.077 -3.724; I 0.017 -0.285 -6.514; I -1.289 2.045 -2.259; I -1.286 -2.052 -1.948"}}, {"species": "YI3", "name": "yttrium triiodide", "formula": "I3Y", "spin": "singlet", "starts_relaxed": {"by the learned potential": 16, "by DFT, until clearly higher": 3}, "in_PBE0-D3(BJ)": {"bonds_to_the_centre": [{"ligand": "I", "count": 3, "distances_Å": {"Y–I": 2.796}, "bond_order": 1.05, "relaxed_force_constant_N_per_m": 139, "ligand's_intrinsic_charge_e": -0.34}], "angles_degrees": {"I–Y–I": [120]}, "centre's_charge_e": {"intrinsic": 1.03, "Bader": 1.97}, "dipole_moment_D": 0.01, "highest_filled_level_eV": -7.73, "orbital_gap_eV": 4.8, "zero_point_energy_kJ_per_mol": 4.4, "entropy_at_298_K_J_per_mol_K": 389, "strongest_harmonic_infrared_bands_[cm⁻¹,km/mol]": [[245, 138]], "atoms_Å": "Y 0.000 0.000 0.000; I 1.331 -1.641 -1.832; I 0.050 2.777 -0.323; I -1.380 -1.137 2.150"}}], "notes_on_the_results": {"remarks": ["The dimer is bridged by 3 I."]}, "run_times": ["search over shapes, conformers and spins, with the learned potential OrbMol-v2, 2 runs (4 to 8 atoms): 12 to 65 s each on 4 vCPUs (AMD EPYC).", "PBE0-D3(BJ) relaxations and vibrations, in the DFT code (8 atoms): 3,050 s on 16 vCPUs (AMD EPYC).", "single points in four functionals, with PBE0's charges and bond orders, in the DFT code (8 atoms): 223 s on 16 vCPUs (AMD EPYC).", "PBE0-D3(BJ) relaxations and vibrations, in the DFT code (4 atoms): 989 s on 4 vCPUs (AMD EPYC).", "single points in four functionals, with PBE0's charges and bond orders, in the DFT code (4 atoms): 172 s on 4 vCPUs (AMD EPYC).", "PBE0 single points without and with spin–orbit coupling, in the DFT code (8 atoms): 48 s on 8 vCPUs (AMD EPYC).", "CCSD(T) in a triple-zeta basis, and MP2 in a quadruple-zeta one, in the DFT code (8 atoms): 36 s on one H200.", "PBE0 single points without and with spin–orbit coupling, in the DFT code (4 atoms): 15 s on 4 vCPUs (AMD EPYC).", "CCSD(T) in a triple-zeta basis, and MP2 in a quadruple-zeta one, in the DFT code (4 atoms): 59 s on 16 vCPUs (AMD EPYC)."]}